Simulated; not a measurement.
{"formula": "BaGa2Se4", "space_group": "Cccm", "property": "point defect", "of": {"defect": "Se on Ga's site"}, "method": {"name": "HSE06 supercell at one k-point, with the atoms held where r²SCAN+rVV10 left them after a search in PBEsol, and corrected for its size", "program": "VASP 6.6.1, with our DFT code for the band gap and the permittivities, and pydefect 0.10.1 for the correction"}, "notes": ["Charges from +3 to −3 were calculated, in a supercell of 56 atoms whose images lie 12.5 Å apart. There, at one mean-value k-point, away from Γ, VASP relaxed 29 defect structures with PBEsol, and then, with r²SCAN+rVV10, the best at each charge that the defect held. A relaxation stops, often at its first step in the second functional, once it is predicted to gain under 4 meV more in the first or 8 meV in the second, and that gain is counted. One that runs out of steps may have up to 50 meV left. The size correction (after Kumagai and Oba) uses a static permittivity of 8.0 to 10.9 by axis.", "Only the nearest neighbours are listed, so longer bonds may be left out.", "The remaining notes are on the crystal's structure and ground state.", "The gap in r²SCAN+rVV10 is typically 20 to 30% too narrow, by our tests."], "caution": "Some of these results are doubtful; see the notes after them.", "values": {"host_band_gap_eV": 2.81, "stable_charges": [3, 1, 0, -1, -2, -3], "further_charges_may_be_stable": true, "transition_levels": [{"charges": "+3/+1", "above_valence_band_eV": 0.1, "below_conduction_band_eV": 2.71}, {"charges": "+1/0", "above_valence_band_eV": 1.12, "below_conduction_band_eV": 1.7}, {"charges": "0/-1", "above_valence_band_eV": 1.47, "below_conduction_band_eV": 1.35}, {"charges": "-1/-2", "above_valence_band_eV": 2.35, "below_conduction_band_eV": 0.46}, {"charges": "-2/-3", "above_valence_band_eV": 2.55, "below_conduction_band_eV": 0.26}]}, "structure": {"cell": {"a": 6.269, "b": 11.285, "c": 11.334}, "sites": [["Ba", "4a", 0, 0, 0.25], ["Ga", "8l", 0.0007, 0.2573, 0], ["Se", "8k", 0.25, 0.25, 0.163], ["Se", "8l", 0.2405, 0.9131, 0]], "relaxed_in": "r²SCAN+rVV10", "starting_structure": "a calculated one from the Materials Project"}, "ground_state": {"method": "r²SCAN+rVV10", "program": "our DFT code", "energy_above_hull_meV_per_atom": 0, "magnetic_order": "none"}, "notes_on_the_results": {"notes": ["VASP then ran HSE06 on seven of the defect's structures and on the perfect cell, with the atoms held. Those are the states that were stable in r²SCAN or might become so, and the hybrid hasn't tested any other charge. The valence-band top is the perfect cell's highest level, moved by r²SCAN's step from its k-point to the true top, and the gap of 2.8 eV is HSE06's by our DFT code.", "As the Fermi level rises through the gap, the defect's charge goes from +3 to +1, then 0, then −1, then −2, then −3. (+3/+1) lies 0.10 eV above the valence-band top and 2.71 eV below the conduction-band bottom. It takes more than one electron at once, but there the charge +2 lies 0.10 eV higher, so near that a negative U isn't shown. (+1/0) lies 1.12 eV above the valence-band top and 1.70 eV below the conduction-band bottom. (0/−1) lies 1.47 eV above the valence-band top and 1.35 eV below the conduction-band bottom. (−1/−2) lies 2.35 eV above the valence-band top and 0.46 eV below the conduction-band bottom. (−2/−3) lies 2.55 eV above the valence-band top and 0.26 eV below the conduction-band bottom.", "Counting from the valence-band top, the study from r²SCAN+rVV10's energies, in the same gap, has (+1/0) at 1.05 eV; (0/−1) at 1.49 eV; (−1/−2) at 2.18 eV; (−2/−3) at 2.50 eV.", "At a charge of +3, it has 3 Se at 2.38 to 2.45 Å, where Ga had 4 Se at 2.40 to 2.45 Å (of which 1 Se is now 3.13 Å away), and lies 0.3 Å off the site, and 2 Se atoms have moved 0.6 to 0.7 Å off their sites, and two Se have formed a bond of 2.40 Å. At a charge of +1, it has 4 Se at 2.46 to 2.57 Å, where Ga had 4 Se at 2.40 to 2.45 Å. At a charge of 0, with one unpaired electron and 88% of the atoms' spin on two Se, it has 4 Se at 2.53 to 3.08 Å and 1 Ga at 3.08 Å, where Ga had 4 Se at 2.40 to 2.45 Å and 1 Ga at 3.13 Å, and lies 0.4 Å off the site. At a charge of −1, it has 3 Se at 2.48 to 2.63 Å and 1 Ga at 3.00 Å, where Ga had 4 Se at 2.40 to 2.45 Å and 1 Ga at 3.13 Å (of which 1 Se is now 3.61 Å away), and lies 0.7 Å off the site. At a charge of −2, with one unpaired electron and 69% of the atoms' spin on two Se, it has 2 Se at 2.48 to 2.60 Å, where Ga had 4 Se at 2.40 to 2.45 Å (of which 2 Se are now 3.98 Å away), and lies 1.8 Å off the site, and one Se atom has moved 0.8 Å away from the defect's site.", "That near the valence-band top, and at so high a charge, (+3/+1) may not lie in the gap at all, given the error of the correction for the cell's size. That near the conduction-band bottom, and at so high a charge, (−2/−3) may not lie in the gap at all, given the error of the correction for the cell's size.", "The charge −2 is stable by only 0.10 eV, which is within this method's error, so it may not be stable at all. HSE06 often makes so wide a gap too narrow, by a few tenths of an eV or, in the widest, by over 2 eV, so levels may lie further from one edge or both than is given, and one just inside the true gap may be missed."], "on_the_method": {"known_error": "This sort of defect wasn't checked systematically, but donors' levels deeper than 0.1 eV were 0.3 eV from measured ones on average, and anion vacancies' 0.5 eV."}}, "run_times": {"this_property": ["Our DFT code, r²SCAN single point, 2 runs (14 atoms): 8 s (24 k-points) and 24 s (108 k-points) on 4 vCPUs.", "Our DFT code, r²SCAN single point with band energies, 3 runs (14 atoms, 24 k-points): from 9 s (bands at 6 k-points) to 20 s (bands at 50 k-points) on 4 vCPUs, summing to 45 s.", "Our DFT code, HSE06 single point with band energies (14 atoms, 24 k-points, bands at 2 k-points): 2.6 min on 16 vCPUs (Intel Xeon).", "Our DFT code, r²SCAN single point with band energies (14 atoms, 75 k-points, bands at 4 k-points): 24 s on 4 vCPUs (Intel Xeon).", "Our DFT code, r²SCAN DFPT Γ-point phonons, permittivity and Born charges with their ground state (14 atoms, 48 k-points, further k-points of its own for the field's response): 2.1 min on 16 vCPUs (Intel Xeon).", "pydefect, finite-size charge corrections, 38 runs: 2 to 3 s each on 4 vCPUs, summing to 88 s.", "Its runs, timed or not, include those on the perfect crystal, and the semilocal search for the defect's structures."]}}